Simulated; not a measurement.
{"formula": "ScAg2Zn", "space_group": "F-43m", "property": "orbital make-up of the electronic states", "method": {"name": "r²SCAN, with Löwdin's projections of the states", "program": "our DFT code", "known_error": "In our tests on 61 crystals, our DFT code and VASP agreed within 0.05 eV on a centre and 1 point on a share nine times in ten, but another choice of orbitals often changes a share by 10 to 60% of itself, and typically moves a centre by 0.1 eV, or by 0.3 for an early metal's d and 0.7 for a metal's p."}, "notes": ["Our DFT code projects the states on free atoms' orbitals, made orthogonal by Löwdin's method, and our own script averages over energy, so counts and shares are approximate.", "A shell's centre is the mean energy of the middle 80% of its filled states, over all its element's atoms, and its marks are the means around their 10% and 90% points. Its count includes its share of the bonds, so a formally empty shell has one too.", "In our tests against measurement (in arXiv:1505.05245 and arXiv:2007.11150), r²SCAN put the d states of Zn and Cd 1.6 to 3.2 eV too high.", "Energies are from the Fermi level, and states are counted down to −12 eV, or −17 for Sc 3d and Zn 3d. A shell may have gaps between its marks, so its centre is a mean and needn't be a level. Weight in a distant band can pull a mark far out, and the centre too.", "Densities of states are of both spins, and are converged to about 5%, except beside narrow peaks and in dips. Those at the Fermi level are averaged over about 0.1 eV, so beside a steep edge they take in its tail.", "The rest of the states lies in shells that aren't named, such as most elements' outer s, or in no orbital, as between the atoms. Most metals' empty p shells aren't projected on, so their neighbours' counts and shares take in part of that weight.", "The d shell of Sc is wide enough to take in part of the neighbours' states, so its weight in the filled states and at the Fermi level can be too high."], "values": {"filled_shells": {"Sc 3d": {"electrons_per_atom": 2.1, "centre_eV": -1.78, "lower_mark_eV": -5.8, "upper_mark_eV": -0.1}, "Ag 4d": {"electrons_per_atom": 9.8, "centre_eV": -5.06, "lower_mark_eV": -6.0, "upper_mark_eV": -4.0}, "Zn 3d": {"electrons_per_atom": 10.0, "centre_eV": -7.45, "lower_mark_eV": -7.5, "upper_mark_eV": -7.2}}, "states_at_the_fermi_level_per_eV_per_atom": 0.65, "mean_states_per_eV_per_atom_in_ranges_from_the_fermi_level": {"−1.5 to 0 eV": 0.45, "−0.3 to 0 eV": 0.61, "0 to 0.3 eV": 0.54, "0 to 1.5 eV": 0.45}, "shares_at_the_fermi_level_percent": {"Sc 3d": 64, "Ag 4d": 5, "the rest": 31}, "states_at_the_fermi_level_per_eV_per_atom_of_its_element": {"Sc 3d": 1.68, "Ag 4d": 0.062, "Zn 3d": 0.012}}, "structure": {"cell": {"a": 6.533}, "sites": [["Sc", "4a", 0, 0, 0], ["Ag", "4b", 0.5, 0.5, 0.5], ["Ag", "4c", 0.25, 0.25, 0.25], ["Zn", "4d", 0.75, 0.75, 0.75]], "relaxed_in": "r²SCAN", "starting_structure": "a calculated one from the Open Quantum Materials Database"}, "ground_state": {"method": "r²SCAN", "program": "our DFT code", "energy_above_hull_meV_per_atom": 85, "magnetic_order": "none"}, "notes_on_the_results": {"notes": ["Within 1.5 eV of the Fermi level the density of states, per eV and atom and averaged over about 0.1 eV, is highest (0.65) at the Fermi level. It stays above half of that from −1.48 to +0.68 eV. Within 1.5 eV of the Fermi level it is lowest (0.27) at +0.85 eV.", "The remaining notes are on the crystal's structure and ground state.", "Another structure of this formula, one built by analogy with a form of ScMgAg₂, in space group Fm-3m, lies 21 meV per atom below the crystal."]}, "run_times": {"this_property": ["Our DFT code, r²SCAN single point with density of states (4 atoms, 10×10×10 k-mesh, 17×17×17 k-mesh for the density of states): 21 s on 4 vCPUs (Intel Xeon)."]}}